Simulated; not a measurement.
{"formula": "Tl2ZnNp3O12", "space_group": "P-1", "property": "relaxed structure and formation energy", "method": {"name": "r²SCAN+U (U = 1 eV on Np)", "program": "dft", "known_error": "On 18 oxides and halides of Np and Pu in our tests, each left out of the fit of its elements' energies, it missed measured formation enthalpies by 0.04 eV per atom on average, but, partly against estimated enthalpies, it put some halides 0.05 to 0.27 too low."}, "notes": ["A learned potential took the relaxation's first steps, and DFT finished it. No distortion of lower symmetry was looked for, except any that an order of spins or orbitals brings, so the crystal may be unstable against one.", "The values with spin–orbit coupling rest on a further run, with no atom moved and the spins started along c. All the others leave it out.", "The hull is built from a list of measured and predicted phases of these elements, in the same method. Most of those were relaxed by a learned potential and then loosely by DFT, which in a few left the potential's cell as it was.", "The energies of the metals with a U, and of O₂, F₂ and Cl₂, each have a shift that is fitted to measured formation enthalpies.", "A label such as Np1 counts that element's sites, in the structure's order.", "The formation energy is relative to hcp Tl, hcp Zn, Np's fitted energy and O₂'s fitted energy.", "Our list of phases has no other structure of this formula, so none was compared.", "The moments on neptunium are the spins alone, without the orbital moment, which opposes the spin and is usually as large or larger. The real moments on neptunium, and their order, may be quite different, or they may vanish.", "Neptunium has no stable isotope, so this crystal is radioactive.", "The formation energy isn't corrected for spin–orbit coupling.", "In our tests on NpO₂ and PuO₂, the gap in r²SCAN+U was 0.9 to 1.4 eV too narrow (against the measured gaps in McCleskey et al., J. Appl. Phys. 113, 013515, 2013).", "With spin–orbit coupling a gap in r²SCAN+U is usually too narrow, so it needn't be nearer the real one than the gap without.", "r²SCAN+U can choose the wrong magnetic order, or give one to a crystal that really has none.", "With a U, an order of the f orbitals can distort a crystal far more than it really does."], "caution": "Some of these results are doubtful; see the notes after them.", "values": {"formation_energy_eV_per_atom": -2.222, "energy_above_hull_meV_per_atom": 99, "band_gap_eV": 1.39, "gap_is_direct": false, "least_direct_gap_eV": 1.42, "density_g_per_cm3": 7.16, "volume_Å3_per_atom": 17.75, "magnetic_order": "ferromagnetic", "kind_of_order_is_decided_in_this_method": false, "net_moment_μB_per_formula_unit": 1.0, "band_gap_with_spin_orbit_eV": 0.99, "dimensions_of_bonding": 3, "is_polar": false, "nearest_neighbours_Å": {"Np–O": 1.85, "Zn–O": 2.02, "Tl–O": 2.78}, "neighbours": {"Tl": "6 O at 2.78 to 3.28 Å [1 more O at 3.48 Å]", "Zn": "6 O (2 at 2.02, 2 at 2.07 and 2 at 2.10 Å) [ZnO₆ octahedron, angles 87 to 93°]", "Np1 and Np2": "6 O (4 at 1.85 to 1.97 and 2 at 2.23 to 2.27 Å) [NpO₆ octahedron, uneven bonds, angles 86 to 94°]", "Np3": "6 O (2 at 1.90, 2 at 2.04 and 2 at 2.30 Å) [NpO₆ octahedron, uneven bonds]", "O1 and O2": "1 Np at 1.85 to 1.87 Å, 1 Zn at 2.07 to 2.10 Å and 1 Tl at 3.07 to 3.28 Å", "O3 and O4": "2 Np (1 at 1.96 to 1.97 and 1 at 2.27 to 2.30 Å) (138 to 140° apart) and 1 Tl at 3.06 to 3.09 Å", "O5": "1 Np at 1.90 Å, 1 Zn at 2.02 Å and 1 Tl at 2.78 Å", "O6": "2 Np at 2.04 and 2.23 Å (137° apart) and 1 Tl at 2.86 Å"}, "shortest_distances_of_other_pairs_Å": {"Zn–Np": 3.69, "Tl–Np": 3.74, "Tl–Zn": 3.78, "Np–Np": 3.97}, "lowest_mixture_of_other_formulas": [{"formula": "Np2O5", "space_group": "C2/c", "share_of_atoms": 0.389, "formation_energy_eV_per_atom": -3.232, "structure_is_from": "the Materials Project"}, {"formula": "Tl2O3", "space_group": "Ia-3", "share_of_atoms": 0.278, "formation_energy_eV_per_atom": -0.872, "structure_is_from": "the Materials Project"}, {"formula": "NpO3", "space_group": "I4/mcm", "share_of_atoms": 0.222, "formation_energy_eV_per_atom": -2.846, "structure_is_by_analogy": true}, {"formula": "ZnO", "space_group": "P6_3mc", "share_of_atoms": 0.111, "formation_energy_eV_per_atom": -1.71, "structure_is_from": "the Materials Project"}], "energy_above_that_mixture_meV_per_atom": 99}, "structure": {"cell": {"a": 7.383, "b": 7.407, "c": 7.484, "alpha": 64.69, "beta": 64.68, "gamma": 64.88}, "sites": [["Tl", "2i", 0.4879, 0.6661, 0.7044], ["Zn", "1a", 0, 0, 0], ["Np", "1b", 0, 0, 0.5], ["Np", "1c", 0, 0.5, 0], ["Np", "1d", 0.5, 0, 0], ["O", "2i", 0.0576, 0.0592, 0.6828], ["O", "2i", 0.0692, 0.6828, 0.0534], ["O", "2i", 0.074, 0.6631, 0.705], ["O", "2i", 0.2981, 0.9372, 0.3424], ["O", "2i", 0.3109, 0.9472, 0.9315], ["O", "2i", 0.336, 0.3104, 0.9445]], "relaxed_in": "r²SCAN+U (U = 1 eV on Np)", "before_relaxation": {"source": "a calculated one from the Alexandria database", "space_group": "R-3m", "cell": {"a": 7.905, "c": 17.816}, "sites": [["Tl", "6c", 0, 0, 0.3875], ["Zn", "3a", 0, 0, 0], ["Np", "9d", 0.5, 0, 0.5], ["O", "18h", 0.1273, 0.8727, 0.9348], ["O", "18h", 0.1305, 0.8695, 0.1905]]}}, "notes_on_the_results": {"notes": ["The crystal's relaxation moved far from the starting structure.", "The crystal's relaxation began in space group R-3m with 18 atoms in the primitive cell, and didn't keep that symmetry.", "Through its 6 O, Tl shares faces with 1 Zn and 2 Np, and corners with 3 Np. Through its 6 O, Zn shares faces with 2 Tl, and corners with 6 Np. Through their 6 O, Np1 and Np2 each share faces with 2 Tl, and corners with 2 Zn and 4 Np (Np–O–Np 137 to 140°). Through its 6 O, Np3 shares corners with 6 Tl, 2 Zn and 4 Np (Np–O–Np 137 to 138°).", "The magnetic order is undecided, since the lowest states are too close to rank with confidence. The spins lie 7.4 Å or more apart and hardly couple, so they would be paramagnetic at all but the lowest temperatures.", "Occupations of the f shells' natural orbitals, out of 1 for each spin, with U = 1 eV on Np: Np1, 0.54, 0.43, 0.25, 0.23, 0.20, 0.18, 0.00 in both spins; Np2, 0.53, 0.41, 0.25, 0.23, 0.22, 0.18, 0.00 in both spins; Np3, majority 1.00, 0.50, 0.37, 0.21, 0.16, 0.15, 0.10 and minority 0.41, 0.27, 0.18, 0.14, 0.13, 0.10, 0.00. These 5f orbitals are found without spin–orbit coupling, which would mix them, so the real states are combinations of them.", "The electrons with a U may settle in several states, and this is the lowest that a search found in this cell. The orbitals with a U have less symmetry than the starting structure, and the atoms were free to follow.", "The band gap is indirect, from Γ to the zone-boundary point k = (0.5, 0, 0). Both edges of the gap belong to the minority spin. The least direct gap within one spin lies at Γ. Here k is in the reciprocal axes of the conventional cell."]}, "run_times": {"relaxation_and_ground_state": ["The learned potential PET-OMat, first guess at the structure, which DFT may not use (18 atoms): 8 s on 4 vCPUs (Intel Xeon).", "r²SCAN+U single point, 8 runs (18 atoms, 3×3×3 k-mesh): from 44 s to 1.8 min (both of those: spin-polarised) on 4 vCPUs (Intel Xeon), summing to 10 min.", "r²SCAN+U single point, 21 runs (spin-polarised): from 20 s (18 atoms, 3×3×3 k-mesh, light settings) to 6.1 min (36 atoms, 72 k-points) on 16 vCPUs (Intel Xeon), summing to 25 min.", "r²SCAN+U search for the lowest filling of the orbitals, 3 runs (18 atoms, spin-polarised, light settings): from 46 s (12 k-points) to 12 min (2×2×2 k-mesh) on 4 vCPUs (Intel Xeon), summing to 20 min.", "r²SCAN+U relaxation, 2 runs (18 atoms, spin-polarised): 3.9 min (3×3×3 k-mesh, 21 steps) and 6.5 min (60 k-points, 17 steps) on 16 vCPUs (Intel Xeon).", "r²SCAN+U single point with band energies, 3 runs (18 atoms, spin-polarised): from 17 s (3×3×3 k-mesh, bands at 12 k-points) to 2.9 min (144 k-points, bands at 155 k-points) on 16 vCPUs, summing to 5.1 min.", "r²SCAN+U+SOC single point with band energies, 2 runs (18 atoms, 3×3×3 k-mesh): 2.4 min (bands at 12 k-points) and 17 min (with a search for the band edges over many further k-points) on 16 vCPUs (Intel Xeon).", "Together these used 18 vCPU-hours."]}}